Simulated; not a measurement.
{"formula": "La2MgIn2", "space_group": "P4/mbm", "property": "orbital make-up of the electronic states", "method": {"name": "r²SCAN, with Löwdin's projections of the states", "program": "our DFT code", "known_error": "In our tests on 61 crystals, our DFT code and VASP agreed within 0.05 eV on a centre and 1 point on a share nine times in ten, but another choice of orbitals often changes a share by 10 to 60% of itself, and typically moves a centre by 0.1 eV, or by 0.3 for an early metal's d and 0.7 for a metal's p."}, "notes": ["Our DFT code projects the states on free atoms' orbitals, made orthogonal by Löwdin's method, and our own script averages over energy, so counts and shares are approximate."], "caution": "The crystal's structure or ground state is in some doubt; see the notes after the results.", "values": {"filled_shells": null, "shares_at_the_fermi_level_percent": null}, "structure": {"cell": {"a": 7.907, "c": 4.941}, "sites": [["La", "4g", 0.165, 0.665, 0], ["Mg", "2b", 0, 0, 0.5], ["In", "4h", 0.3649, 0.8649, 0.5]], "relaxed_in": "r²SCAN", "starting_structure": "a calculated one from the Alexandria database"}, "ground_state": {"method": "r²SCAN", "program": "our DFT code", "energy_above_hull_meV_per_atom": 61, "magnetic_order": "ferromagnetic"}, "notes_on_the_results": {"notes": ["A run for this analysis departs from the ground state's: a moment differs by 0.57 μB. So one of the two isn't converged, or they are in different states. For that reason its figures, which follow, don't count as the crystal's values. Filled states per atom, of the shells that this analysis covers, with their centre, and in brackets their mean energies around the 10% and the 90% mark: La 5d, 2.2 electrons at −1.29 eV (−4.77 to −0.16); La 4f, 0.1 electrons at −0.80 eV (−3.10 to −0.10); In 5s, 1.2 electrons at −5.27 eV (−6.50 to −2.77); In 5p, 2.4 electrons at −1.36 eV (−3.87 to −0.24). Energies are from the Fermi level, and states are counted down to −12 eV, or −17 for La 5d, In 5s and In 5p. A shell may have gaps between its marks, and a little weight in a distant band can pull either one far out. The d shell of La is wide enough to take in part of its neighbours' states, so its count can be too high. The f shell of La is empty in the free atom, so what is counted in it is mixed in from other states, and depends much on the projection.", "A run for this analysis departs from the ground state's: a moment differs by 0.57 μB. So one of the two isn't converged, or they are in different states. For that reason its figures, which follow, don't count as the crystal's values. States at the Fermi level, per eV and per atom of each element: La 5d 0.886, La 4f 0.083, In 5s 0.029 and In 5p 0.633. So the states there are 47% La 5d, 4% La 4f, 2% In 5s, 34% In 5p and 13% in other orbitals. The d shell of La is wide enough to take in part of its neighbours' states, so its share can be too high. The f shell of La is empty in the free atom, so its share depends much on the projection. All the states, of both spins, per eV and atom: 0.748 at the Fermi level. Below it they average 1.129 over 0.3 eV and 0.928 over 1.5 eV, and above it 0.775 and 0.640. Within 1.5 eV of the Fermi level, and averaged over about 0.1 eV, that density is highest (1.18) at the upper end of that range. It is lowest (0.39) at +0.95 eV.", "The remaining notes are on the crystal's structure and ground state.", "DFT often gives a metal weak moments that the real one lacks, so this one's may not be real."]}, "run_times": {"this_property": ["Our DFT code, r²SCAN single point with density of states, 4 runs (10 atoms, 1,053-point k-mesh for the density of states, spin-polarised): from 83 s (175 k-points) to 3.1 min (539 k-points) on 16 vCPUs (Intel Xeon), summing to 8.5 min."]}}